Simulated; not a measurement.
{"formula": "AgCd2GaS4", "space_group": "I-42m", "property": "point defect", "of": {"defect": "F on S's site"}, "method": {"name": "HSE06 supercell at one k-point, with the atoms held where r²SCAN left them after a search in PBEsol, and corrected for its size", "program": "VASP 6.6.1, with our DFT code for the band gap and the permittivities, and pydefect 0.10.1 for the correction"}, "notes": ["Charges from +1 to −1 were calculated, in a supercell of 48 atoms whose images lie 10.7 Å apart. There, at one mean-value k-point, away from Γ, VASP relaxed twelve defect structures with PBEsol, and then, with r²SCAN, the best at each charge that the defect held. A relaxation stops, often at its first step in the second functional, once it is predicted to gain under 4 meV more in the first or 8 meV in the second, and that gain is counted. One that runs out of steps may have up to 50 meV left. The size correction (after Kumagai and Oba) uses a static permittivity of 9.0 to 9.2 by axis.", "Only the nearest neighbours are listed, so longer bonds may be left out.", "The remaining notes are on the crystal's structure and ground state.", "r²SCAN puts Cu's and Ag's filled d levels too high, so such a compound's gap is typically 0.6 to 1.1 eV too narrow, and can close."], "caution": "Some of these results are doubtful; see the notes after them.", "values": {"host_band_gap_eV": 2.1, "stable_charges": [1, 0, -1], "transition_levels": [{"charges": "+1/0", "above_valence_band_eV": 2.07, "below_conduction_band_eV": 0.03, "kind": "shallow donor"}, {"charges": "0/-1", "above_valence_band_eV": 2.09, "below_conduction_band_eV": 0.01}]}, "structure": {"cell": {"a": 5.829, "c": 11.036}, "sites": [["Ag", "2a", 0, 0, 0], ["Cd", "4d", 0, 0.5, 0.25], ["Ga", "2b", 0, 0, 0.5], ["S", "8i", 0.2292, 0.2292, 0.3834]], "relaxed_in": "r²SCAN", "starting_structure": "a calculated one from the Alexandria database"}, "ground_state": {"method": "r²SCAN", "program": "our DFT code", "energy_above_hull_meV_per_atom": 1, "magnetic_order": "none"}, "notes_on_the_results": {"notes": ["VASP then ran HSE06 on three of the defect's structures and on the perfect cell, with the atoms held. Those are the states that were stable in r²SCAN or might become so, and the hybrid hasn't tested any other charge. The valence-band top is the perfect cell's highest level, moved by r²SCAN's step from its k-point to the true top, and the gap of 2.1 eV is HSE06's by our DFT code.", "As the Fermi level rises through the gap, the defect's charge goes from +1 to 0, then −1. (+1/0) is shallow: no deeper state of its electron was found, and a hydrogen-like model with a calculated band mass of 0.18 free-electron masses binds it by roughly 0.029 eV. (0/−1) lies 2.09 eV above the valence-band top and 0.01 eV below the conduction-band bottom.", "Counting from the valence-band top, the study from r²SCAN's energies, in the same gap, has (+1/−1) at 1.89 eV.", "At a charge of +1, it has 1 Ga at 1.88 Å and 1 Cd at 2.40 Å, where S had 1 Ga at 2.29 Å, 2 Cd at 2.54 Å and 1 Ag at 2.58 Å (of which 1 Ag is now 3.67 Å away and 1 Cd is now 3.40 Å away), and lies 0.7 Å off the site. At a charge of −1, it has 1 Ga at 1.83 Å and 1 Ag at 2.76 Å, where S had 1 Ga at 2.29 Å, 2 Cd at 2.54 Å and 1 Ag at 2.58 Å (of which 2 Cd are now 2.81 to 2.84 Å away), and lies 1.0 Å off the site.", "A shallow level's depth isn't the hybrid's own, since the model takes its mass and permittivity from the study in r²SCAN. The level (0/−1) lies so near the conduction-band bottom that the charge −1 may not be stable.", "Another form of this crystal is 2 meV per atom lower, so this one may be unstable to a distortion that this supercell can't hold."], "on_the_method": {"known_error": "Twenty donors' levels were 0.13 eV from measured ones on average, but the eight deeper than 0.1 eV were 0.3 off and the worst 1.2."}}, "run_times": {"this_property": ["Our DFT code, r²SCAN single point (8 atoms, 75 k-points): 6 s on 4 vCPUs (AMD EPYC).", "Our DFT code, HSE06 single point with band energies (8 atoms, 75 k-points, bands at 2 k-points): 48 s on 16 vCPUs (AMD EPYC).", "Our DFT code, r²SCAN single point with band energies (8 atoms, 5×5×5 k-mesh, bands at 4 k-points): 8 s on 4 vCPUs (AMD EPYC).", "Our DFT code, r²SCAN DFPT Γ-point phonons, permittivity and Born charges with their ground state (8 atoms, 147 k-points, further k-points of its own for the field's response): 43 s on 16 vCPUs (AMD EPYC).", "pydefect, finite-size charge corrections, 12 runs: 2 to 3 s each on 4 vCPUs (AMD EPYC), summing to 26 s.", "Its runs, timed or not, include those on the perfect crystal, and the semilocal search for the defect's structures."]}}